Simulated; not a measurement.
{"formula": "Sc3Ni2Si3", "space_group": "Cmcm", "property": "orbital make-up of the electronic states", "method": {"name": "r²SCAN, with Löwdin's projections of the states", "program": "our DFT code", "known_error": "In our tests on 61 crystals, our DFT code and VASP agreed within 0.05 eV on a centre and 1 point on a share nine times in ten, but another choice of orbitals often changes a share by 10 to 60% of itself, and typically moves a centre by 0.1 eV, or by 0.3 for an early metal's d and 0.7 for a metal's p."}, "notes": ["Our DFT code projects the states on free atoms' orbitals, made orthogonal by Löwdin's method, and our own script averages over energy, so counts and shares are approximate.", "A shell's centre is the mean energy of the middle 80% of its filled states, over all its element's atoms, and its marks are the means around their 10% and 90% points. Its count includes its share of the bonds, so a formally empty shell has one too.", "Energies are from the Fermi level, and states are counted down to −12 eV, or −17 for Sc 3d and Si 3p. A shell may have gaps between its marks, so its centre is a mean and needn't be a level. Weight in a distant band can pull a mark far out, and the centre too.", "Densities of states are of both spins, and are converged to about 5%, except beside narrow peaks and in dips. Those at the Fermi level are averaged over about 0.1 eV, so beside a steep edge they take in its tail.", "The rest of the states lies in shells that aren't named, such as most elements' outer s, or in no orbital, as between the atoms. Most metals' empty p shells aren't projected on, so their neighbours' counts and shares take in part of that weight.", "The d shell of Sc is wide enough to take in part of the neighbours' states, so its weight in the filled states and at the Fermi level can be too high."], "values": {"filled_shells": {"Sc 3d": {"electrons_per_atom": 1.9, "centre_eV": -2.24, "lower_mark_eV": -6.3, "upper_mark_eV": -0.4}, "Ni 3d": {"electrons_per_atom": 8.9, "centre_eV": -2.42, "lower_mark_eV": -3.7, "upper_mark_eV": -1.2}, "Si 3p": {"electrons_per_atom": 3.3, "centre_eV": -3.25, "lower_mark_eV": -6.0, "upper_mark_eV": -0.9}}, "states_at_the_fermi_level_per_eV_per_atom": 0.31, "mean_states_per_eV_per_atom_in_ranges_from_the_fermi_level": {"−1.5 to 0 eV": 0.61, "−0.3 to 0 eV": 0.39, "0 to 0.3 eV": 0.48, "0 to 1.5 eV": 0.56}, "shares_at_the_fermi_level_percent": {"Sc 3d": 51, "Ni 3d": 22, "Si 3p": 19, "the rest": 8}, "states_at_the_fermi_level_per_eV_per_atom_of_its_element": {"Sc 3d": 0.42, "Ni 3d": 0.28, "Si 3p": 0.16}}, "structure": {"cell": {"a": 3.967, "b": 9.63, "c": 13.076}, "sites": [["Sc", "4c", 0, 0.1379, 0.25], ["Sc", "8f", 0, 0.4159, 0.111], ["Ni", "8f", 0, 0.2926, 0.5963], ["Si", "4c", 0, 0.8387, 0.25], ["Si", "8f", 0, 0.1175, 0.0389]], "relaxed_in": "r²SCAN", "starting_structure": "a measured one from the Crystallography Open Database"}, "ground_state": {"method": "r²SCAN", "program": "our DFT code", "energy_above_hull_meV_per_atom": 0, "magnetic_order": "none"}, "notes_on_the_results": {"notes": ["Within 1.5 eV of the Fermi level the density of states, per eV and atom and averaged over about 0.1 eV, is highest (0.90) at the lower end of that range. Within 1.5 eV of the Fermi level it is lowest (0.22) at +1.00 eV."]}, "run_times": {"this_property": ["Our DFT code, r²SCAN single point with density of states (16 atoms, 300 k-points, 1,620-point k-mesh for the density of states): 42 s on 16 vCPUs (AMD EPYC)."]}}